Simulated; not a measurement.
{"material": "amorphous Si₇₉Ca₂₁ oxynitride with 18% N", "nominal_atomic_percent": {"Ca": 7.95, "N": 11.19, "O": 50.97, "Si": 29.9}, "how_its_cells_were_made": "The learned potential PET-MAD-S 1.6 cooled 6 melts of about 101 atoms (starting temperature 3900 to 4100 K) at 85 to 91 K/ps, with its pressure corrected to DFT's, to 45% of their starting temperature, and then to 300 K in a few ps. VASP, in r²SCAN+rVV10 without spin, then relaxed each glass's atoms and volume at 0 K. Springs kept the hot anions from pairing. So fast a quench leaves more disorder than a real glass has, and the composition may really crystallise or unmix.", "cell": "Number 1 of 6. One cell's values scatter about the glass's.", "atoms_in_the_cell": {"Ca": 8, "N": 12, "O": 52, "Si": 31}, "structure": {"method": "A learned potential's quench, last relaxed in r²SCAN+rVV10 by our DFT code.", "cubic_cell_side_angstrom": 11.24, "positions_angstrom": {"Ca": [[3.76, 6.81, 6.76], [9.46, 2.34, 2.39], [0.18, 2.79, 9.65], [9.99, 5.05, 7.53], [3.91, 1.59, 11.21], [8.66, 8.84, 7.51], [6.43, 4.47, 2.17], [1.84, 10.77, 7.92]], "N": [[5.34, 5.38, 7.91], [1.48, 4.57, 3.3], [8.17, 3.54, 3.97], [3.33, 6.73, 4.19], [7.04, 4.22, 9.8], [9.91, 8.33, 0.36], [2.76, 2.01, 3.98], [11.14, 4.01, 0.95], [0.72, 3.06, 5.65], [7.13, 6.03, 3.86], [7.45, 0.89, 4.39], [8.27, 10.49, 0.36]], "O": [[1.55, 1.35, 10.62], [3.4, 7.5, 10.77], [0.91, 4.36, 8.03], [5.51, 2.96, 4.26], [9.45, 10.25, 5.48], [5.87, 0.68, 11.03], [9.81, 5.54, 4.76], [9.35, 3.2, 8.72], [7.01, 1.79, 8.78], [7.71, 8.13, 1.87], [9.49, 5.32, 10.33], [7.84, 5.1, 6.31], [0.33, 1.3, 7.84], [10.34, 8.11, 4.12], [9.32, 6.08, 1.59], [2.58, 8.18, 8.26], [2.48, 5.17, 0.71], [10.05, 7.29, 6.67], [7.35, 1.32, 1.84], [4.72, 5.21, 10.64], [1.93, 9.87, 10.07], [7.52, 6.8, 10.98], [1.92, 10.47, 3.51], [0.44, 1.73, 3.38], [0.88, 6.59, 5.18], [7.81, 8.58, 4.8], [7.61, 0.08, 6.91], [0.59, 6.56, 1.67], [4.58, 3.02, 9.23], [8.43, 1.78, 10.76], [5.1, 1.28, 7.08], [7.17, 2.6, 6.35], [1.03, 0.39, 5.57], [10.99, 10.82, 11.23], [3.4, 0.7, 8.89], [4.95, 0.74, 3.16], [6.27, 7.21, 6.25], [9.75, 1.48, 5.82], [9.13, 10.08, 2.91], [4.58, 6.49, 1.71], [1.02, 9.0, 1.5], [7.87, 6.44, 8.41], [4.43, 3.0, 1.89], [2.45, 11.0, 1.07], [9.55, 9.75, 9.21], [2.93, 2.75, 7.22], [8.4, 3.83, 1.09], [5.45, 8.14, 3.82], [6.57, 10.2, 2.51], [2.57, 4.91, 5.88], [0.9, 7.55, 10.43], [3.54, 8.79, 2.27]], "Si": [[9.65, 4.73, 0.7], [5.38, 4.47, 9.33], [0.08, 1.57, 6.3], [4.33, 2.25, 3.3], [1.77, 3.8, 6.81], [6.75, 5.93, 7.21], [7.37, 0.74, 0.23], [6.53, 0.46, 3.01], [4.19, 7.49, 3.02], [9.19, 9.2, 4.26], [8.03, 2.79, 9.52], [7.94, 9.72, 1.83], [2.08, 5.74, 4.49], [1.34, 3.05, 4.02], [10.56, 6.91, 5.21], [7.94, 5.68, 9.89], [1.35, 11.08, 11.06], [9.69, 9.88, 10.78], [6.66, 7.42, 4.59], [2.25, 8.23, 9.82], [1.63, 0.69, 4.06], [3.99, 1.94, 8.11], [0.28, 7.8, 0.69], [8.63, 7.31, 0.84], [2.29, 9.75, 2.11], [8.57, 0.39, 5.6], [8.23, 5.07, 4.64], [1.1, 5.01, 1.61], [3.75, 6.12, 0.33], [7.05, 2.59, 4.73], [6.68, 1.39, 7.3]]}}, "density": {"method": "The volume that VASP's r²SCAN+rVV10 gave after the learned potential's quench.", "known_error": "It was 4% from the measured density (root mean square) in 45 oxide glasses and dense films.", "g_per_cm3": 2.56}, "thermal_conductivity": {"method": "Calculated by the harmonic theory of Allen and Feldman, in r²SCAN+rVV10 without spin, by our plane-wave PAW DFT code. That relaxed the cell's atoms again at its volume, to 0.003 eV/Å, and found its force constants by perturbation theory, at 500 eV and Γ. They were interpolated to 4×4×4 wavevectors, with the long-ranged forces of the Born charges. A mode's diffusivity sums its couplings to the others by the heat flux, and we gave that sum's delta function a Gaussian's standard deviation of 1.4 meV, which is four spacings of the lower half of the modes. The modes have Bose–Einstein statistics, and the structure is frozen at every temperature. Anharmonicity, the long free paths of sound waves, any electrons' heat and a film's interfaces are left out.", "known_error": "It usually reads low, and it failed its check on films. For about 55 bulk oxide glasses at room temperature, it gave a median 0.8 of the measured value, and 0.65 to 1.1 for eight in ten. About a quarter of those were measured as diffusivities, which we multiplied by our own heat capacities. For 19 oxide and nitride films the median was 0.8 too, but that range was 0.5 to 1.6, and it predicted the changes between one laboratory's films no better than assuming none. In–Zn and In–Ga–Zn oxides read 0.45 to 0.75, and no oxide of Hf or Zr could be checked. Other temperatures are nearly unchecked, and the cold values can be much lower still, as Si₃N₄'s was at 100 K.", "at_300_k_w_per_m_k": 0.828, "along_x_y_and_z_at_300_k_w_per_m_k": [0.845, 0.812, 0.828], "by_temperature_w_per_m_k": {"100 K": 0.404, "150 K": 0.57, "200 K": 0.685, "250 K": 0.767, "300 K": 0.828, "400 K": 0.912, "500 K": 0.965, "600 K": 0.999}}, "dielectric_response": {"method": "Perturbation theory in r²SCAN+rVV10 by our DFT code, on a shifted 2×2×2 mesh, with the ions' part from the harmonic modes at Γ. One soft mode can dominate that part in a cell.", "known_error": "These weren't themselves checked against measurements. In 356 oxide cells both constants were a median 2% above those of a method in VASP, whose static constant erred by about 25% against measured oxides. That one was 1.6 to 1.8 times too high for five of nine films with much La or Zr, and only 0.4 to 0.6 of the four highest measured constants, those of Nb₂O₅, SrTa₂O₆, LaLuO₃ and a bismuth borate.", "electronic_dielectric_constant": 2.62, "static_dielectric_constant": 6.38, "mean_born_charges_e": {"Ca": 2.38, "N": -2.06, "O": -1.74, "Si": 3.11}}, "run_times": ["r²SCAN+rVV10 relaxation, perturbation theory with a field and Allen–Feldman sums in our DFT code (103 atoms): 550 s on 16 vCPUs (AMD EPYC)."]}